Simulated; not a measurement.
{"formula": "SrPd2GaAl", "space_group": "P4/nmm", "property": "relaxed structure and formation energy", "method": {"name": "r²SCAN", "program": "dft", "known_error": "On alloys and other crystals with few anions or none in our tests, it missed measured formation enthalpies by 0.05 eV per atom and volumes by 1.5% on average. Its competing phases and elements may have used any of our builds. Put on one zero, their energies agreed within 0.13 meV per atom in nine of ten, but about one magnetic run in fifty ended in another state."}, "notes": ["A learned potential took the relaxation's first steps, and DFT finished it. No distortion of lower symmetry was looked for, except any that an order of spins or orbitals brings, so the crystal may be unstable against one.", "The hull is built from a list of measured and predicted phases of these elements, in the same method. Most of those were relaxed by a learned potential and then loosely by DFT, which in a few left the potential's cell as it was.", "In our tests the cohesive energies of 22 transition metals missed by 0.4 eV per atom on average, and a compound carries its elements' errors in proportion.", "The states at the Fermi level are averaged over about 0.1 eV.", "A label such as Pd1 counts that element's sites, in the structure's order.", "Our list of phases has no other structure of this formula, so none was compared."], "values": {"formation_energy_eV_per_atom": -0.766, "energy_above_hull_meV_per_atom": 36, "cohesive_energy_eV_per_atom": 4.05, "band_gap_eV": 0.0, "states_at_fermi_level_per_eV_per_atom": 0.57, "unenhanced_sommerfeld_coefficient_mJ_per_K2_per_mol_of_atoms": 1.33, "density_g_per_cm3": 6.61, "volume_Å3_per_atom": 19.94, "magnetic_order": "none", "dimensions_of_bonding": 3, "is_polar": false, "nearest_neighbours_Å": {"Pd–Ga": 2.53, "Pd–Al": 2.57, "Sr–Pd": 3.34}, "neighbours": {"Sr": "8 Pd (4 at 3.34 and 4 at 3.37 Å), 4 Ga at 3.34 Å and 4 Al at 3.46 Å", "Pd1": "4 Ga at 2.53 Å, 4 Pd at 3.10 Å and 4 Sr at 3.34 Å [distorted cuboctahedron]", "Pd2": "4 Al at 2.57 Å, 1 Ga at 2.59 Å and 4 Sr at 3.37 Å", "Ga": "5 Pd (4 at 2.53 and 1 at 2.59 Å) and 4 Sr at 3.34 Å", "Al": "4 Pd at 2.57 Å, 4 Al at 3.10 Å and 4 Sr at 3.46 Å"}, "lowest_mixture_of_other_formulas": [{"formula": "SrPdGa", "space_group": "P2_1/c", "share_of_atoms": 0.6, "formation_energy_eV_per_atom": -0.72, "structure_is_by_analogy": true}, {"formula": "PdAl", "space_group": "P2_13", "share_of_atoms": 0.4, "formation_energy_eV_per_atom": -0.926, "structure_is_from": "the Materials Project"}], "energy_above_that_mixture_meV_per_atom": 36}, "structure": {"origin_choice": 2, "cell": {"a": 4.38, "c": 10.398}, "sites": [["Sr", "2c", 0.25, 0.25, 0.2427], ["Pd", "2a", 0.75, 0.25, 0], ["Pd", "2c", 0.25, 0.25, 0.6287], ["Ga", "2c", 0.25, 0.25, 0.878], ["Al", "2b", 0.75, 0.25, 0.5]], "relaxed_in": "r²SCAN", "before_relaxation": {"source": "a calculated one from the Open Quantum Materials Database", "space_group": "P4/nmm", "origin_choice": 2, "cell": {"a": 4.448, "c": 10.345}, "sites": [["Sr", "2c", 0.25, 0.25, 0.2435], ["Pd", "2a", 0.75, 0.25, 0], ["Pd", "2c", 0.25, 0.25, 0.6268], ["Ga", "2c", 0.25, 0.25, 0.8782], ["Al", "2b", 0.75, 0.25, 0.5]]}}, "notes_on_the_results": {"notes": ["The formation energy is relative to fcc Sr (ferromagnetic in r²SCAN, unlike the real metal; the moments lower that metal by about 8 meV per Sr atom), fcc Pd (ferromagnetic in r²SCAN, unlike the real metal; the moments lower that metal by about 10 meV per Pd atom), α-Ga and fcc Al.", "No lower state came from starting with parallel or opposed spins."]}, "run_times": {"relaxation_and_ground_state": ["The learned potential PET-MAD, first guess at the structure, which DFT may not use (10 atoms): 15 s on 4 vCPUs (Intel Xeon).", "r²SCAN single point, 10 runs (10 atoms): from 13 s (196 k-points, light settings) to 55 s (192 k-points, spin-polarised, light settings) on 4 vCPUs (Intel Xeon), summing to 3.9 min.", "r²SCAN single point, 3 runs (20 atoms, spin-polarised, light settings): from 10 s (98 k-points) to 38 s (128 k-points) on 16 vCPUs (Intel Xeon), summing to 72 s.", "r²SCAN relaxation (10 atoms, 196 k-points, 4 steps): 10 s on 16 vCPUs (Intel Xeon).", "r²SCAN single point with band energies (10 atoms, 256 k-points, bands at 115 k-points): 7 s on 16 vCPUs (AMD EPYC).", "Together these used 40 vCPU-minutes."]}}